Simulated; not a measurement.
{"material": "amorphous P₀.₉La₀.₁O₂.₄ on GaN", "family": "amorphous insulators on GaN and silicon carbide", "design": {"channel": "GaN", "host": "P", "guest": "La", "share": 0.1, "nitrogen": 0}, "what": "one periodic stack of amorphous P₀.₉La₀.₁O₂.₄ and GaN(0001), with two interfaces", "formula": "Ga120La3H18N120O86P29", "method": "Quenched from the melt with the learned potential PET-MAD, and partly relaxed in r²SCAN with the channel's inner planes held. The barriers use this stack's line-up, HSE06 edges for the channel, and dielectric-dependent PBE0 edges for the vibrating glass. The channel is two mirrored halves, whose backs are capped with hydrogen and face each other across a gap.", "check_against_measurements": {"summary": "Barriers for holes were compared with 18 photoemission values from three groups, mostly of simple oxides on GaN. A change of insulator within one group's values was 0.63 eV off, against 1.03 eV for predicting no change, but among the metal oxides alone it was hardly better than predicting no change. Barriers for electrons failed the same check (1.6 eV off, no better than no change), and oxynitrides, the interface's own dipole and the other properties are unchecked.", "properties": {"barrier for holes": {"bar": "missed, with an error in a change of 0.63 eV, where 0.5 was allowed and predicting no change gives 1.03", "least_change_taken_as_resolved": "0.65 eV"}}, "failed": {"barrier for electrons": "an error in a change of 1.63 eV, against a bar of 0.50 and 1.60 for predicting no change"}}, "known_limit": "Against 12 measured cases on GaN and SiC, ten of this method's conduction edges were within about 0.8 eV, as often high as low. MgO's was about 3 eV too low, and that of an oxide of Al and Ti 1.5 eV too high. So a change in the barrier for electrons between insulators was no better than predicting none.", "caveats": ["By our own rule, a cell is partly crystallised if its cations' strongest Bragg peak is over half a perfect crystal's. Glassy ones have 0.15 to 0.4 of it, and some lie between.", "The hybrid's gaps of these glasses can miss those of real films by about 2 eV either way. Silica's is 9.9 eV against a measured 8.9 (Afanas'ev and Stesmans, 2000), and MgO's barriers on GaN are 2.3 eV for holes and 0.1 for electrons, against a measured 1.2 and 2.8 (Supardan and colleagues, 2019)."], "quench_ps": 13.8, "partly_crystallised": false, "strongest_bragg_peak_of_the_cations": 0.282, "barriers_ev": {"electrons": 5.788, "holes": -0.322}, "r2scan_gap_at_one_k_point_ev": 0.059, "largest_force_left_ev_angstrom": 0.34, "structure_from_learned_potential": {"lattice_angstrom": [[9.567, 5.524, 0.0], [-9.567, 5.524, 0.0], [0.0, 0.0, 48.765]], "sites_fractional": [["Ga", 0.9999, 0.5007, 0.575], ["Ga", 0.17, 0.8362, 0.5728], ["Ga", 0.9979, 0.9999, 0.5749], ["Ga", 0.171, 0.3357, 0.5749], ["Ga", 0.329, 0.6645, 0.5722], ["Ga", 0.3448, 0.1685, 0.5752], ["Ga", 0.5019, 0.499, 0.5714], ["Ga", 0.6555, 0.8231, 0.5779], ["Ga", 0.5045, 0.9997, 0.5741], ["Ga", 0.67, 0.3395, 0.5728], ["Ga", 0.841, 0.675, 0.5763], ["Ga", 0.8283, 0.1649, 0.5767], ["N", 0.1628, 0.6661, 0.5611], ["N", 0.3381, 0.0006, 0.5615], ["N", 0.1718, 0.1674, 0.5643], ["N", 0.3337, 0.4998, 0.5607], ["N", 0.4975, 0.8277, 0.5615], ["N", 0.5011, 0.3335, 0.5601], ["N", 0.6719, 0.6688, 0.5625], ["N", 0.8248, 0.9947, 0.564], ["N", 0.6678, 0.1709, 0.5615], ["N", 0.8379, 0.5074, 0.5624], ["N", 0.0048, 0.8382, 0.5614], ["N", 0.9997, 0.3314, 0.5637], ["Ga", 0.1657, 0.6664, 0.5212], ["Ga", 0.3345, 0.0004, 0.5216], ["Ga", 0.1677, 0.1667, 0.5227], ["Ga", 0.333, 0.4997, 0.5211], ["Ga", 0.5006, 0.8327, 0.5217], ["Ga", 0.4998, 0.3327, 0.5208], ["Ga", 0.6686, 0.6683, 0.5221], ["Ga", 0.8311, 0.9989, 0.523], ["Ga", 0.667, 0.1671, 0.5218], ["Ga", 0.8342, 0.5018, 0.522], ["Ga", 0.0002, 0.8337, 0.5217], ["Ga", 0.9994, 0.3327, 0.5226], ["N", 0.0, 0.5, 0.509], ["N", 0.1667, 0.8333, 0.509], ["N", 0.0, 0.0, 0.509], ["N", 0.1667, 0.3333, 0.509], ["N", 0.3333, 0.6667, 0.509], ["N", 0.3333, 0.1667, 0.509], ["N", 0.5, 0.5, 0.509], ["N", 0.6667, 0.8333, 0.509], ["N", 0.5, 0.0, 0.509], ["N", 0.6667, 0.3333, 0.509], ["N", 0.8333, 0.6667, 0.509], ["N", 0.8333, 0.1667, 0.509], ["Ga", 0.0, 0.5, 0.4688], ["Ga", 0.1667, 0.8333, 0.4688], ["Ga", 0.0, 0.0, 0.4688], ["Ga", 0.1667, 0.3333, 0.4688], ["Ga", 0.3333, 0.6667, 0.4688], ["Ga", 0.3333, 0.1667, 0.4688], ["Ga", 0.5, 0.5, 0.4688], ["Ga", 0.6667, 0.8333, 0.4688], ["Ga", 0.5, 0.0, 0.4688], ["Ga", 0.6667, 0.3333, 0.4688], ["Ga", 0.8333, 0.6667, 0.4688], ["Ga", 0.8333, 0.1667, 0.4688], ["N", 0.1667, 0.6667, 0.4557], ["N", 0.3333, 1.0, 0.4557], ["N", 0.1667, 0.1667, 0.4557], ["N", 0.3333, 0.5, 0.4557], ["N", 0.5, 0.8333, 0.4557], ["N", 0.5, 0.3333, 0.4557], ["N", 0.6667, 0.6667, 0.4557], ["N", 0.8333, 1.0, 0.4557], ["N", 0.6667, 0.1667, 0.4557], ["N", 0.8333, 0.5, 0.4557], ["N", 0.0, 0.8333, 0.4557], ["N", 1.0, 0.3333, 0.4557], ["Ga", 0.1667, 0.6667, 0.4156], ["Ga", 0.3333, 1.0, 0.4156], ["Ga", 0.1667, 0.1667, 0.4156], ["Ga", 0.3333, 0.5, 0.4156], ["Ga", 0.5, 0.8333, 0.4156], ["Ga", 0.5, 0.3333, 0.4156], ["Ga", 0.6667, 0.6667, 0.4156], ["Ga", 0.8333, 1.0, 0.4156], ["Ga", 0.6667, 0.1667, 0.4156], ["Ga", 0.8333, 0.5, 0.4156], ["Ga", 0.0, 0.8333, 0.4156], ["Ga", 1.0, 0.3333, 0.4156], ["N", 0.0, 0.5, 0.4025], ["N", 0.1667, 0.8333, 0.4025], ["N", 0.0, 0.0, 0.4025], ["N", 0.1667, 0.3333, 0.4025], ["N", 0.3333, 0.6667, 0.4025], ["N", 0.3333, 0.1667, 0.4025], ["N", 0.5, 0.5, 0.4025], ["N", 0.6667, 0.8333, 0.4025], ["N", 0.5, 0.0, 0.4025], ["N", 0.6667, 0.3333, 0.4025], ["N", 0.8333, 0.6667, 0.4025], ["N", 0.8333, 0.1667, 0.4025], ["Ga", 0.0, 0.5, 0.3623], ["Ga", 0.1667, 0.8333, 0.3623], ["Ga", 0.0, 0.0, 0.3623], ["Ga", 0.1667, 0.3333, 0.3623], ["Ga", 0.3333, 0.6667, 0.3623], ["Ga", 0.3333, 0.1667, 0.3623], ["Ga", 0.5, 0.5, 0.3623], ["Ga", 0.6667, 0.8333, 0.3623], ["Ga", 0.5, 0.0, 0.3623], ["Ga", 0.6667, 0.3333, 0.3623], ["Ga", 0.8333, 0.6667, 0.3623], ["Ga", 0.8333, 0.1667, 0.3623], ["N", 0.1667, 0.6667, 0.3492], ["N", 0.3333, 1.0, 0.3492], ["N", 0.1667, 0.1667, 0.3492], ["N", 0.3333, 0.5, 0.3492], ["N", 0.5, 0.8333, 0.3492], ["N", 0.5, 0.3333, 0.3492], ["N", 0.6667, 0.6667, 0.3492], ["N", 0.8333, 1.0, 0.3492], ["N", 0.6667, 0.1667, 0.3492], ["N", 0.8333, 0.5, 0.3492], ["N", 0.0, 0.8333, 0.3492], ["N", 1.0, 0.3333, 0.3492], ["H", 0.3333, 1.0, 0.3283], ["H", 0.1667, 0.1667, 0.3283], ["H", 0.3333, 0.5, 0.3283], ["H", 0.5, 0.8333, 0.3283], ["H", 0.6667, 0.6667, 0.3283], ["H", 0.6667, 0.1667, 0.3283], ["H", 0.8333, 0.5, 0.3283], ["H", 0.0, 0.8333, 0.3283], ["H", 1.0, 0.3333, 0.3283], ["Ga", 0.0013, 0.5012, 0.0072], ["Ga", 0.1642, 0.8311, 0.0002], ["Ga", 0.9971, 0.9985, 0.0006], ["Ga", 0.1673, 0.3317, 0.9995], ["Ga", 0.3317, 0.6643, 0.0014], ["Ga", 0.3398, 0.1723, 0.9996], ["Ga", 0.4993, 0.5007, 0.0026], ["Ga", 0.6682, 0.8364, 0.0007], ["Ga", 0.4881, 0.987, 0.9968], ["Ga", 0.6687, 0.3303, 0.0007], ["Ga", 0.8273, 0.6595, 0.9985], ["Ga", 0.8294, 0.1627, 0.0015], ["N", 0.1662, 0.6668, 0.0152], ["N", 0.3313, 0.0015, 0.0121], ["N", 0.1683, 0.1651, 0.0122], ["N", 0.3297, 0.497, 0.0137], ["N", 0.4996, 0.8313, 0.0131], ["N", 0.5054, 0.3358, 0.0139], ["N", 0.6671, 0.6684, 0.0127], ["N", 0.8337, 1.0, 0.0151], ["N", 0.6578, 0.1572, 0.0116], ["N", 0.8333, 0.4992, 0.0142], ["N", 0.9945, 0.8281, 0.0115], ["N", 0.9996, 0.3317, 0.0126], ["Ga", 0.1681, 0.6683, 0.0548], ["Ga", 0.334, 0.0007, 0.0526], ["Ga", 0.1673, 0.1662, 0.0529], ["Ga", 0.3326, 0.4998, 0.0537], ["Ga", 0.5006, 0.8342, 0.0531], ["Ga", 0.5005, 0.3332, 0.0538], ["Ga", 0.6674, 0.6678, 0.0533], ["Ga", 0.8333, 0.9994, 0.0541], ["Ga", 0.6643, 0.1642, 0.0527], ["Ga", 0.832, 0.5004, 0.0543], ["Ga", 0.9992, 0.8324, 0.0527], ["Ga", 0.0003, 0.3316, 0.054], ["N", 0.0, 0.5, 0.0664], ["N", 0.1667, 0.8333, 0.0664], ["N", 0.0, 0.0, 0.0664], ["N", 0.1667, 0.3333, 0.0664], ["N", 0.3333, 0.6667, 0.0664], ["N", 0.3333, 0.1667, 0.0664], ["N", 0.5, 0.5, 0.0664], ["N", 0.6667, 0.8333, 0.0664], ["N", 0.5, 0.0, 0.0664], ["N", 0.6667, 0.3333, 0.0664], ["N", 0.8333, 0.6667, 0.0664], ["N", 0.8333, 0.1667, 0.0664], ["Ga", 0.0, 0.5, 0.1065], ["Ga", 0.1667, 0.8333, 0.1065], ["Ga", 0.0, 0.0, 0.1065], ["Ga", 0.1667, 0.3333, 0.1065], ["Ga", 0.3333, 0.6667, 0.1065], ["Ga", 0.3333, 0.1667, 0.1065], ["Ga", 0.5, 0.5, 0.1065], ["Ga", 0.6667, 0.8333, 0.1065], ["Ga", 0.5, 0.0, 0.1065], ["Ga", 0.6667, 0.3333, 0.1065], ["Ga", 0.8333, 0.6667, 0.1065], ["Ga", 0.8333, 0.1667, 0.1065], ["N", 0.1667, 0.6667, 0.1196], ["N", 0.3333, 1.0, 0.1196], ["N", 0.1667, 0.1667, 0.1196], ["N", 0.3333, 0.5, 0.1196], ["N", 0.5, 0.8333, 0.1196], ["N", 0.5, 0.3333, 0.1196], ["N", 0.6667, 0.6667, 0.1196], ["N", 0.8333, 1.0, 0.1196], ["N", 0.6667, 0.1667, 0.1196], ["N", 0.8333, 0.5, 0.1196], ["N", 0.0, 0.8333, 0.1196], ["N", 1.0, 0.3333, 0.1196], ["Ga", 0.1667, 0.6667, 0.1598], ["Ga", 0.3333, 1.0, 0.1598], ["Ga", 0.1667, 0.1667, 0.1598], ["Ga", 0.3333, 0.5, 0.1598], ["Ga", 0.5, 0.8333, 0.1598], ["Ga", 0.5, 0.3333, 0.1598], ["Ga", 0.6667, 0.6667, 0.1598], ["Ga", 0.8333, 1.0, 0.1598], ["Ga", 0.6667, 0.1667, 0.1598], ["Ga", 0.8333, 0.5, 0.1598], ["Ga", 0.0, 0.8333, 0.1598], ["Ga", 1.0, 0.3333, 0.1598], ["N", 0.0, 0.5, 0.1729], ["N", 0.1667, 0.8333, 0.1729], ["N", 0.0, 0.0, 0.1729], ["N", 0.1667, 0.3333, 0.1729], ["N", 0.3333, 0.6667, 0.1729], ["N", 0.3333, 0.1667, 0.1729], ["N", 0.5, 0.5, 0.1729], ["N", 0.6667, 0.8333, 0.1729], ["N", 0.5, 0.0, 0.1729], ["N", 0.6667, 0.3333, 0.1729], ["N", 0.8333, 0.6667, 0.1729], ["N", 0.8333, 0.1667, 0.1729], ["Ga", 0.0, 0.5, 0.213], ["Ga", 0.1667, 0.8333, 0.213], ["Ga", 0.0, 0.0, 0.213], ["Ga", 0.1667, 0.3333, 0.213], ["Ga", 0.3333, 0.6667, 0.213], ["Ga", 0.3333, 0.1667, 0.213], ["Ga", 0.5, 0.5, 0.213], ["Ga", 0.6667, 0.8333, 0.213], ["Ga", 0.5, 0.0, 0.213], ["Ga", 0.6667, 0.3333, 0.213], ["Ga", 0.8333, 0.6667, 0.213], ["Ga", 0.8333, 0.1667, 0.213], ["N", 0.1667, 0.6667, 0.2262], ["N", 0.3333, 1.0, 0.2262], ["N", 0.1667, 0.1667, 0.2262], ["N", 0.3333, 0.5, 0.2262], ["N", 0.5, 0.8333, 0.2262], ["N", 0.5, 0.3333, 0.2262], ["N", 0.6667, 0.6667, 0.2262], ["N", 0.8333, 1.0, 0.2262], ["N", 0.6667, 0.1667, 0.2262], ["N", 0.8333, 0.5, 0.2262], ["N", 0.0, 0.8333, 0.2262], ["N", 1.0, 0.3333, 0.2262], ["H", 0.3333, 1.0, 0.2471], ["H", 0.1667, 0.1667, 0.2471], ["H", 0.3333, 0.5, 0.2471], ["H", 0.5, 0.8333, 0.2471], ["H", 0.6667, 0.6667, 0.2471], ["H", 0.6667, 0.1667, 0.2471], ["H", 0.8333, 0.5, 0.2471], ["H", 0.0, 0.8333, 0.2471], ["H", 1.0, 0.3333, 0.2471], ["P", 0.4512, 0.365, 0.9468], ["P", 0.5763, 0.6624, 0.856], ["O", 0.842, 0.1418, 0.9643], ["P", 0.5487, 0.2568, 0.6276], ["O", 0.4163, 0.1661, 0.6105], ["O", 0.0902, 0.1941, 0.9168], ["O", 0.9842, 0.504, 0.6133], ["O", 0.8098, 0.2554, 0.8227], ["O", 0.2591, 0.89, 0.7101], ["O", 0.1881, 0.4589, 0.9207], ["O", 0.4109, 0.4016, 0.6872], ["O", 0.8833, 0.7254, 0.6133], ["O", 0.7208, 0.7837, 0.8587], ["O", 0.826, 0.8438, 0.6529], ["O", 0.1227, 0.4098, 0.8116], ["O", 0.3043, 0.9291, 0.6574], ["P", 0.8341, 0.0068, 0.9536], ["O", 0.4885, 0.4771, 0.6089], ["O", 0.594, 0.5285, 0.8462], ["O", 0.3972, 0.2272, 0.9624], ["La", 0.0673, 0.5403, 0.89], ["O", 0.01, 0.6398, 0.7558], ["O", 0.298, 0.9342, 0.7795], ["O", 0.036, 0.2296, 0.7714], ["P", 0.7501, 0.4701, 0.9446], ["O", 0.9215, 0.4859, 0.7965], ["O", 0.5994, 0.7738, 0.7787], ["O", 0.9136, 0.2593, 0.9004], ["O", 0.8638, 0.7564, 0.7082], ["O", 0.5263, 0.4614, 0.7974], ["P", 0.1882, 0.8863, 0.8545], ["O", 0.4704, 0.6158, 0.8773], ["P", 0.1322, 0.3703, 0.7805], ["O", 0.6047, 0.1661, 0.6398], ["O", 0.7195, 0.6767, 0.7508], ["P", 0.0505, 0.5814, 0.7788], ["O", 0.8515, 0.4986, 0.9225], ["O", 0.1137, 0.49, 0.7668], ["O", 0.8351, 0.0163, 0.9221], ["O", 0.1366, 0.6296, 0.7027], ["O", 0.5111, 0.6857, 0.8266], ["P", 0.1733, 0.8431, 0.64], ["O", 0.7575, 0.8875, 0.7361], ["O", 0.7243, 0.3492, 0.9643], ["O", 0.0873, 0.1921, 0.8338], ["O", 0.1699, 0.3119, 0.9621], ["O", 0.1393, 0.7478, 0.8696], ["O", 0.5909, 0.4083, 0.9313], ["La", 0.9104, 0.9551, 0.8314], ["O", 0.1609, 0.4203, 0.8617], ["O", 0.3043, 0.6673, 0.965], ["O", 0.2959, 0.4186, 0.7787], ["O", 0.1673, 0.7971, 0.964], ["O", 0.2113, 0.8538, 0.6103], ["O", 0.3881, 0.5611, 0.6442], ["P", 0.8424, 0.3999, 0.8249], ["O", 0.4952, 0.0904, 0.6897], ["O", 0.3924, 0.8119, 0.6901], ["P", 0.5448, 0.4362, 0.6755], ["P", 0.2961, 0.8436, 0.8009], ["P", 0.2702, 0.7436, 0.7147], ["O", 0.7786, 0.599, 0.9622], ["O", 0.8697, 0.3454, 0.7248], ["O", 0.2774, 0.6304, 0.6091], ["O", 0.2685, 0.7607, 0.9211], ["O", 0.5994, 0.7351, 0.6149], ["O", 0.6658, 0.3693, 0.6101], ["O", 0.4294, 0.9289, 0.9607], ["O", 0.9356, 0.0588, 0.8768], ["O", 0.3414, 0.3472, 0.9247], ["O", 0.6003, 0.685, 0.7035], ["O", 0.1983, 0.3705, 0.6131], ["O", 0.163, 0.6845, 0.7993], ["O", 0.6762, 0.9448, 0.8184], ["P", 0.9297, 0.259, 0.7128], ["O", 0.2711, 0.0159, 0.8703], ["P", 0.7466, 0.8164, 0.7648], ["O", 0.6712, 0.4577, 0.6904], ["O", 0.7693, 0.6601, 0.8083], ["P", 0.2948, 0.7902, 0.9506], ["P", 0.2503, 0.5091, 0.6276], ["O", 0.3211, 0.2088, 0.7953], ["P", 0.5599, 0.8155, 0.8073], ["O", 0.9174, 0.4901, 0.849], ["La", 0.8979, 0.5574, 0.7105], ["P", 0.6587, 0.5236, 0.8178], ["P", 0.1916, 0.3363, 0.9312], ["P", 0.3633, 0.3537, 0.7997], ["O", 0.9616, 0.9958, 0.9632], ["O", 0.5081, 0.3153, 0.6518], ["O", 0.1392, 0.4892, 0.6496], ["P", 0.9213, 0.8583, 0.6312], ["O", 0.9771, 0.987, 0.6121], ["O", 0.6987, 0.8763, 0.963], ["O", 0.8025, 0.1663, 0.6139], ["O", 0.9055, 0.4577, 0.6637], ["O", 0.6766, 0.9925, 0.6537], ["O", 0.4212, 0.8084, 0.7989], ["P", 0.1654, 0.3456, 0.837], ["P", 0.7318, 0.7483, 0.7183], ["O", 0.8302, 0.1172, 0.7039], ["O", 0.0822, 0.331, 0.7096], ["P", 0.018, 0.5254, 0.6435], ["O", 0.0697, 0.8784, 0.837], ["O", 0.3251, 0.3954, 0.8286], ["P", 0.6661, 0.0659, 0.6301], ["O", 0.1012, 0.6892, 0.65], ["O", 0.4765, 0.4874, 0.965], ["O", 0.5549, 0.9705, 0.6082], ["O", 0.0718, 0.895, 0.6465], ["O", 0.2995, 0.8778, 0.8315], ["P", 0.3802, 0.9492, 0.688], ["O", 0.6109, 0.5738, 0.6532], ["P", 0.9405, 0.1411, 0.9008], ["O", 0.3246, 0.7318, 0.7411], ["O", 0.6963, 0.4058, 0.8203], ["O", 0.8656, 0.9026, 0.7829], ["P", 0.5332, 0.5958, 0.6296]]}, "structure_after_r2scan": {"lattice_angstrom": [[9.567, 5.524, 0.0], [-9.567, 5.524, 0.0], [0.0, 0.0, 48.765]], "sites_fractional": [["Ga", 0.0005, 0.5032, 0.5761], ["Ga", 0.1707, 0.8378, 0.5739], ["Ga", 0.9996, 0.999, 0.5757], ["Ga", 0.1709, 0.3348, 0.575], ["Ga", 0.3288, 0.6633, 0.5723], ["Ga", 0.3457, 0.169, 0.5755], ["Ga", 0.5025, 0.4994, 0.5719], ["Ga", 0.6545, 0.823, 0.5785], ["Ga", 0.5051, 1.0, 0.5748], ["Ga", 0.6708, 0.3393, 0.5727], ["Ga", 0.8401, 0.6741, 0.5761], ["Ga", 0.8295, 0.1661, 0.5769], ["N", 0.1637, 0.6681, 0.5615], ["N", 0.3391, 0.0011, 0.5617], ["N", 0.1721, 0.1669, 0.5643], ["N", 0.3341, 0.4991, 0.5607], ["N", 0.4972, 0.828, 0.5617], ["N", 0.502, 0.3344, 0.5602], ["N", 0.6713, 0.6692, 0.5624], ["N", 0.8268, 0.9951, 0.5646], ["N", 0.6684, 0.1703, 0.5615], ["N", 0.8385, 0.5073, 0.5623], ["N", 0.0052, 0.8376, 0.5615], ["N", 0.0007, 0.3337, 0.5639], ["Ga", 0.1655, 0.6668, 0.5217], ["Ga", 0.3346, 0.0003, 0.5219], ["Ga", 0.1677, 0.1665, 0.5229], ["Ga", 0.3332, 0.4997, 0.5212], ["Ga", 0.5006, 0.8328, 0.5219], ["Ga", 0.4999, 0.3329, 0.521], ["Ga", 0.6684, 0.6683, 0.5223], ["Ga", 0.8313, 0.9987, 0.5234], ["Ga", 0.667, 0.167, 0.5219], ["Ga", 0.8345, 0.5019, 0.5222], ["Ga", 0.0005, 0.8337, 0.5219], ["Ga", 0.9995, 0.3333, 0.5229], ["N", 0.0, 0.5, 0.509], ["N", 0.1667, 0.8333, 0.509], ["N", 0.0, 0.0, 0.509], ["N", 0.1667, 0.3333, 0.509], ["N", 0.3333, 0.6667, 0.509], ["N", 0.3333, 0.1667, 0.509], ["N", 0.5, 0.5, 0.509], ["N", 0.6667, 0.8333, 0.509], ["N", 0.5, 0.0, 0.509], ["N", 0.6667, 0.3333, 0.509], ["N", 0.8333, 0.6667, 0.509], ["N", 0.8333, 0.1667, 0.509], ["Ga", 0.0, 0.5, 0.4688], ["Ga", 0.1667, 0.8333, 0.4688], ["Ga", 0.0, 0.0, 0.4688], ["Ga", 0.1667, 0.3333, 0.4688], ["Ga", 0.3333, 0.6667, 0.4688], ["Ga", 0.3333, 0.1667, 0.4688], ["Ga", 0.5, 0.5, 0.4688], ["Ga", 0.6667, 0.8333, 0.4688], ["Ga", 0.5, 0.0, 0.4688], ["Ga", 0.6667, 0.3333, 0.4688], ["Ga", 0.8333, 0.6667, 0.4688], ["Ga", 0.8333, 0.1667, 0.4688], ["N", 0.1667, 0.6667, 0.4557], ["N", 0.3333, 1.0, 0.4557], ["N", 0.1667, 0.1667, 0.4557], ["N", 0.3333, 0.5, 0.4557], ["N", 0.5, 0.8333, 0.4557], ["N", 0.5, 0.3333, 0.4557], ["N", 0.6667, 0.6667, 0.4557], ["N", 0.8333, 1.0, 0.4557], ["N", 0.6667, 0.1667, 0.4557], ["N", 0.8333, 0.5, 0.4557], ["N", 0.0, 0.8333, 0.4557], ["N", 1.0, 0.3333, 0.4557], ["Ga", 0.1667, 0.6667, 0.4156], ["Ga", 0.3333, 1.0, 0.4156], ["Ga", 0.1667, 0.1667, 0.4156], ["Ga", 0.3333, 0.5, 0.4156], ["Ga", 0.5, 0.8333, 0.4156], ["Ga", 0.5, 0.3333, 0.4156], ["Ga", 0.6667, 0.6667, 0.4156], ["Ga", 0.8333, 1.0, 0.4156], ["Ga", 0.6667, 0.1667, 0.4156], ["Ga", 0.8333, 0.5, 0.4156], ["Ga", 0.0, 0.8333, 0.4156], ["Ga", 1.0, 0.3333, 0.4156], ["N", 0.0, 0.5, 0.4025], ["N", 0.1667, 0.8333, 0.4025], ["N", 0.0, 0.0, 0.4025], ["N", 0.1667, 0.3333, 0.4025], ["N", 0.3333, 0.6667, 0.4025], ["N", 0.3333, 0.1667, 0.4025], ["N", 0.5, 0.5, 0.4025], ["N", 0.6667, 0.8333, 0.4025], ["N", 0.5, 0.0, 0.4025], ["N", 0.6667, 0.3333, 0.4025], ["N", 0.8333, 0.6667, 0.4025], ["N", 0.8333, 0.1667, 0.4025], ["Ga", 0.0, 0.5, 0.3623], ["Ga", 0.1667, 0.8333, 0.3623], ["Ga", 0.0, 0.0, 0.3623], ["Ga", 0.1667, 0.3333, 0.3623], ["Ga", 0.3333, 0.6667, 0.3623], ["Ga", 0.3333, 0.1667, 0.3623], ["Ga", 0.5, 0.5, 0.3623], ["Ga", 0.6667, 0.8333, 0.3623], ["Ga", 0.5, 0.0, 0.3623], ["Ga", 0.6667, 0.3333, 0.3623], ["Ga", 0.8333, 0.6667, 0.3623], ["Ga", 0.8333, 0.1667, 0.3623], ["N", 0.1667, 0.6667, 0.3492], ["N", 0.3333, 1.0, 0.3492], ["N", 0.1667, 0.1667, 0.3492], ["N", 0.3333, 0.5, 0.3492], ["N", 0.5, 0.8333, 0.3492], ["N", 0.5, 0.3333, 0.3492], ["N", 0.6667, 0.6667, 0.3492], ["N", 0.8333, 1.0, 0.3492], ["N", 0.6667, 0.1667, 0.3492], ["N", 0.8333, 0.5, 0.3492], ["N", 0.0, 0.8333, 0.3492], ["N", 1.0, 0.3333, 0.3492], ["H", 0.3333, 1.0, 0.3283], ["H", 0.1667, 0.1667, 0.3283], ["H", 0.3333, 0.5, 0.3283], ["H", 0.5, 0.8333, 0.3283], ["H", 0.6667, 0.6667, 0.3283], ["H", 0.6667, 0.1667, 0.3283], ["H", 0.8333, 0.5, 0.3283], ["H", 0.0, 0.8333, 0.3283], ["H", 1.0, 0.3333, 0.3283], ["Ga", 0.0022, 0.5013, 0.0066], ["Ga", 0.1678, 0.8327, 0.9991], ["Ga", 0.9978, 0.9979, 0.0006], ["Ga", 0.1678, 0.3322, 0.9992], ["Ga", 0.3339, 0.6669, 0.0005], ["Ga", 0.3395, 0.1717, 0.9994], ["Ga", 0.4987, 0.5003, 0.0023], ["Ga", 0.6674, 0.8348, 0.001], ["Ga", 0.4929, 0.9915, 0.998], ["Ga", 0.6688, 0.3303, 0.0008], ["Ga", 0.8272, 0.6588, 0.998], ["Ga", 0.8302, 0.1615, 0.001], ["N", 0.1672, 0.6673, 0.0146], ["N", 0.3324, 0.0028, 0.0125], ["N", 0.1686, 0.1656, 0.0121], ["N", 0.3296, 0.4982, 0.0135], ["N", 0.501, 0.8321, 0.0137], ["N", 0.505, 0.3355, 0.0139], ["N", 0.6674, 0.667, 0.0127], ["N", 0.8342, 0.9992, 0.0152], ["N", 0.6617, 0.16, 0.0122], ["N", 0.834, 0.4993, 0.014], ["N", 0.9962, 0.8273, 0.0111], ["N", 0.9997, 0.3312, 0.0124], ["Ga", 0.1684, 0.6685, 0.0543], ["Ga", 0.3337, 0.0008, 0.0526], ["Ga", 0.1673, 0.1662, 0.0528], ["Ga", 0.3324, 0.5001, 0.0534], ["Ga", 0.5006, 0.8339, 0.0532], ["Ga", 0.5003, 0.3331, 0.0536], ["Ga", 0.6673, 0.6675, 0.0531], ["Ga", 0.8333, 0.9994, 0.0541], ["Ga", 0.6649, 0.1646, 0.0528], ["Ga", 0.8321, 0.5005, 0.0541], ["Ga", 0.9994, 0.8321, 0.0523], ["Ga", 0.0002, 0.3315, 0.0537], ["N", 0.0, 0.5, 0.0664], ["N", 0.1667, 0.8333, 0.0664], ["N", 0.0, 0.0, 0.0664], ["N", 0.1667, 0.3333, 0.0664], ["N", 0.3333, 0.6667, 0.0664], ["N", 0.3333, 0.1667, 0.0664], ["N", 0.5, 0.5, 0.0664], ["N", 0.6667, 0.8333, 0.0664], ["N", 0.5, 0.0, 0.0664], ["N", 0.6667, 0.3333, 0.0664], ["N", 0.8333, 0.6667, 0.0664], ["N", 0.8333, 0.1667, 0.0664], ["Ga", 0.0, 0.5, 0.1065], ["Ga", 0.1667, 0.8333, 0.1065], ["Ga", 0.0, 0.0, 0.1065], ["Ga", 0.1667, 0.3333, 0.1065], ["Ga", 0.3333, 0.6667, 0.1065], ["Ga", 0.3333, 0.1667, 0.1065], ["Ga", 0.5, 0.5, 0.1065], ["Ga", 0.6667, 0.8333, 0.1065], ["Ga", 0.5, 0.0, 0.1065], ["Ga", 0.6667, 0.3333, 0.1065], ["Ga", 0.8333, 0.6667, 0.1065], ["Ga", 0.8333, 0.1667, 0.1065], ["N", 0.1667, 0.6667, 0.1196], ["N", 0.3333, 1.0, 0.1196], ["N", 0.1667, 0.1667, 0.1196], ["N", 0.3333, 0.5, 0.1196], ["N", 0.5, 0.8333, 0.1196], ["N", 0.5, 0.3333, 0.1196], ["N", 0.6667, 0.6667, 0.1196], ["N", 0.8333, 1.0, 0.1196], ["N", 0.6667, 0.1667, 0.1196], ["N", 0.8333, 0.5, 0.1196], ["N", 0.0, 0.8333, 0.1196], ["N", 1.0, 0.3333, 0.1196], ["Ga", 0.1667, 0.6667, 0.1598], ["Ga", 0.3333, 1.0, 0.1598], ["Ga", 0.1667, 0.1667, 0.1598], ["Ga", 0.3333, 0.5, 0.1598], ["Ga", 0.5, 0.8333, 0.1598], ["Ga", 0.5, 0.3333, 0.1598], ["Ga", 0.6667, 0.6667, 0.1598], ["Ga", 0.8333, 1.0, 0.1598], ["Ga", 0.6667, 0.1667, 0.1598], ["Ga", 0.8333, 0.5, 0.1598], ["Ga", 0.0, 0.8333, 0.1598], ["Ga", 1.0, 0.3333, 0.1598], ["N", 0.0, 0.5, 0.1729], ["N", 0.1667, 0.8333, 0.1729], ["N", 0.0, 0.0, 0.1729], ["N", 0.1667, 0.3333, 0.1729], ["N", 0.3333, 0.6667, 0.1729], ["N", 0.3333, 0.1667, 0.1729], ["N", 0.5, 0.5, 0.1729], ["N", 0.6667, 0.8333, 0.1729], ["N", 0.5, 0.0, 0.1729], ["N", 0.6667, 0.3333, 0.1729], ["N", 0.8333, 0.6667, 0.1729], ["N", 0.8333, 0.1667, 0.1729], ["Ga", 0.0, 0.5, 0.213], ["Ga", 0.1667, 0.8333, 0.213], ["Ga", 0.0, 0.0, 0.213], ["Ga", 0.1667, 0.3333, 0.213], ["Ga", 0.3333, 0.6667, 0.213], ["Ga", 0.3333, 0.1667, 0.213], ["Ga", 0.5, 0.5, 0.213], ["Ga", 0.6667, 0.8333, 0.213], ["Ga", 0.5, 0.0, 0.213], ["Ga", 0.6667, 0.3333, 0.213], ["Ga", 0.8333, 0.6667, 0.213], ["Ga", 0.8333, 0.1667, 0.213], ["N", 0.1667, 0.6667, 0.2262], ["N", 0.3333, 1.0, 0.2262], ["N", 0.1667, 0.1667, 0.2262], ["N", 0.3333, 0.5, 0.2262], ["N", 0.5, 0.8333, 0.2262], ["N", 0.5, 0.3333, 0.2262], ["N", 0.6667, 0.6667, 0.2262], ["N", 0.8333, 1.0, 0.2262], ["N", 0.6667, 0.1667, 0.2262], ["N", 0.8333, 0.5, 0.2262], ["N", 0.0, 0.8333, 0.2262], ["N", 1.0, 0.3333, 0.2262], ["H", 0.3333, 1.0, 0.2471], ["H", 0.1667, 0.1667, 0.2471], ["H", 0.3333, 0.5, 0.2471], ["H", 0.5, 0.8333, 0.2471], ["H", 0.6667, 0.6667, 0.2471], ["H", 0.6667, 0.1667, 0.2471], ["H", 0.8333, 0.5, 0.2471], ["H", 0.0, 0.8333, 0.2471], ["H", 1.0, 0.3333, 0.2471], ["P", 0.4415, 0.363, 0.9466], ["P", 0.5224, 0.6402, 0.859], ["O", 0.8345, 0.1311, 0.9641], ["P", 0.5535, 0.2614, 0.6276], ["O", 0.4221, 0.1701, 0.6103], ["O", 0.0814, 0.1879, 0.9165], ["O", 0.9893, 0.5231, 0.614], ["O", 0.7616, 0.2465, 0.8166], ["O", 0.2605, 0.9451, 0.7121], ["O", 0.1688, 0.45, 0.9203], ["O", 0.3973, 0.3926, 0.685], ["O", 0.8737, 0.7209, 0.613], ["O", 0.6663, 0.7577, 0.8642], ["O", 0.8192, 0.849, 0.651], ["O", 0.0722, 0.3762, 0.8079], ["O", 0.3041, 0.956, 0.6588], ["P", 0.83, 0.997, 0.9537], ["O", 0.4904, 0.4783, 0.6093], ["O", 0.5435, 0.5096, 0.8473], ["O", 0.3889, 0.2254, 0.962], ["La", 0.0216, 0.4976, 0.8878], ["O", 0.9871, 0.6693, 0.7607], ["O", 0.2704, 0.9562, 0.7899], ["O", 0.0273, 0.2832, 0.7588], ["P", 0.7391, 0.4642, 0.9442], ["O", 0.8956, 0.4956, 0.7988], ["O", 0.5555, 0.7757, 0.7827], ["O", 0.8917, 0.2417, 0.9033], ["O", 0.8274, 0.747, 0.7142], ["O", 0.4963, 0.4716, 0.7972], ["P", 0.1452, 0.8614, 0.8632], ["O", 0.4085, 0.5816, 0.8787], ["P", 0.1167, 0.4025, 0.7772], ["O", 0.6075, 0.1693, 0.6401], ["O", 0.6752, 0.6722, 0.7562], ["P", 0.0248, 0.6071, 0.7833], ["O", 0.8363, 0.4861, 0.9217], ["O", 0.1084, 0.5349, 0.7706], ["O", 0.8305, 0.0017, 0.9222], ["O", 0.1249, 0.6844, 0.7064], ["O", 0.4657, 0.6746, 0.8296], ["P", 0.1794, 0.8522, 0.6416], ["O", 0.7053, 0.8746, 0.7384], ["O", 0.7127, 0.344, 0.9641], ["O", 0.0422, 0.1512, 0.8259], ["O", 0.1613, 0.3084, 0.9618], ["O", 0.1029, 0.7153, 0.8744], ["O", 0.5819, 0.4078, 0.931], ["La", 0.8654, 0.9123, 0.8352], ["O", 0.102, 0.3651, 0.8578], ["O", 0.3195, 0.6817, 0.9642], ["O", 0.2756, 0.4449, 0.7772], ["O", 0.1846, 0.8114, 0.9629], ["O", 0.2109, 0.8746, 0.6114], ["O", 0.3832, 0.5572, 0.6443], ["P", 0.7984, 0.3884, 0.8235], ["O", 0.4986, 0.1275, 0.69], ["O", 0.3854, 0.8494, 0.6953], ["P", 0.5377, 0.4357, 0.676], ["P", 0.2658, 0.8565, 0.8094], ["P", 0.2584, 0.7937, 0.7191], ["O", 0.7751, 0.5953, 0.9618], ["O", 0.8764, 0.3663, 0.7338], ["O", 0.273, 0.6224, 0.6087], ["O", 0.3094, 0.7962, 0.9202], ["O", 0.5923, 0.7341, 0.615], ["O", 0.6714, 0.3712, 0.6098], ["O", 0.4486, 0.9464, 0.962], ["O", 0.9258, 0.0588, 0.876], ["O", 0.3325, 0.347, 0.9245], ["O", 0.5644, 0.6617, 0.7066], ["O", 0.1978, 0.3652, 0.6131], ["O", 0.1276, 0.7005, 0.8061], ["O", 0.6403, 0.9342, 0.8248], ["P", 0.9571, 0.2926, 0.7248], ["O", 0.209, 0.9806, 0.8819], ["P", 0.7006, 0.8159, 0.7681], ["O", 0.6603, 0.4567, 0.692], ["O", 0.7331, 0.6611, 0.8131], ["P", 0.317, 0.8102, 0.9499], ["P", 0.2457, 0.5025, 0.6278], ["O", 0.3007, 0.226, 0.7835], ["P", 0.5211, 0.8129, 0.8123], ["O", 0.8641, 0.4581, 0.85], ["La", 0.8831, 0.5597, 0.7139], ["P", 0.6187, 0.52, 0.8196], ["P", 0.1802, 0.3318, 0.9308], ["P", 0.3358, 0.3593, 0.7951], ["O", 0.9598, 0.9909, 0.9635], ["O", 0.5155, 0.3232, 0.6512], ["O", 0.1299, 0.4786, 0.6489], ["P", 0.9192, 0.8532, 0.6316], ["O", 0.9969, 0.9845, 0.6129], ["O", 0.6969, 0.8654, 0.9633], ["O", 0.8065, 0.1721, 0.6141], ["O", 0.9179, 0.4962, 0.6644], ["O", 0.6835, 0.0009, 0.6546], ["O", 0.3867, 0.8168, 0.8051], ["P", 0.1148, 0.3016, 0.8321], ["P", 0.691, 0.7328, 0.723], ["O", 0.8732, 0.144, 0.7177], ["O", 0.0874, 0.3883, 0.7096], ["P", 0.0293, 0.5428, 0.6441], ["O", 0.0285, 0.8487, 0.8442], ["O", 0.2788, 0.3665, 0.8247], ["P", 0.6713, 0.0714, 0.6308], ["O", 0.1476, 0.7026, 0.6491], ["O", 0.4683, 0.4846, 0.9651], ["O", 0.561, 0.9739, 0.6087], ["O", 0.0511, 0.863, 0.6497], ["O", 0.2713, 0.8806, 0.8404], ["P", 0.3802, 0.9882, 0.6902], ["O", 0.6077, 0.578, 0.6542], ["P", 0.9291, 0.1309, 0.9014], ["O", 0.3061, 0.7815, 0.7461], ["O", 0.6572, 0.4031, 0.8194], ["O", 0.8207, 0.9051, 0.7856], ["P", 0.5306, 0.5962, 0.6302]]}, "definitions": "The barrier for holes is the channel's valence edge less the insulator's, and that for electrons is the insulator's conduction edge less the channel's. By our own rule, the glass's valence edge passes over one filled level for every 20 anions, which in oxides usually puts it 0.2 to 0.7 eV under the highest, and with nitrogen can put it further. Its conduction edge passes over up to as many empty levels that are spread over fewer than ten atoms.", "run_times": ["r²SCAN and HSE06 on the channel's crystal (4 atoms): 11 s on 16 vCPUs (Intel Xeon).", "melt, quench and vibrations of the glass with PET-MAD, 6 runs (109 atoms): 1,582 to 3,627 s each on 4 vCPUs (AMD EPYC).", "r²SCAN relaxation of the glass in the DFT code, 6 runs (109 atoms): 420 to 854 s each on 16 vCPUs (AMD EPYC, Intel Xeon).", "levels of the glass in the DFT code, once with HSE06 and twice with dielectric-dependent PBE0, 6 runs (109 atoms): 390 to 1,161 s each on 16 vCPUs (Intel Xeon).", "melt and quench of the insulator on the channel with PET-MAD, 10 runs (286 atoms): 1,241 to 1,899 s each on 16 vCPUs (AMD EPYC).", "r²SCAN relaxation of the stack in the DFT code, 10 runs (376 atoms): 629 to 1,102 s each on 16 vCPUs (Intel Xeon)."]}